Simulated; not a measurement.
{"formula": "SrCoSb2", "space_group": "P2_1/m", "property": "electric field gradients and quadrupole couplings", "method": {"name": "r²SCAN+rVV10", "program": "dft", "known_error": "In our tests on 74 crystals, none a known magnet or with a U, 83 quadrupole couplings lay typically 10% from the measured ones, but small ones can be far off, and in four salts with nearly degenerate d orbitals Fe's Mössbauer splittings were mostly 1.6 to 3 times too large."}, "notes": ["The gradients are for atoms at rest. Vzz is the tensor's principal value of largest size. A coupling is the size of eQVzz/h, for the isotope's tabulated quadrupole moment Q (Stone, IAEA, INDC(NDS)-0833, 2021). A site's number counts its element's sites in the structure's order.", "Spin–orbit coupling is left out, which can move the gradients at and beside Sb. In our tests it moved some heavy elements' by next to nothing, and Bi's in Bi₂Se₃ by over half.", "The gradients are those of the magnetic state, whose order, uneven filling of the orbitals or slight distortion can give a site a gradient or an asymmetry that the structure's symmetry forbids. Where it makes a site's atoms differ, the largest is given. An NQR line leaves out the hyperfine field of that order, which would split it.", "The remaining notes are on the crystal's structure and ground state.", "r²SCAN puts the magnetic metals Cr, Fe and Co too low in energy beside many of their compounds, so one that has been made can seem unstable, most of all where that element is among its competing phases.", "A non-collinear magnetic order, of which none was calculated, may be lower.", "r²SCAN+rVV10 can give a metal moments that are too large, or that the real one lacks, and can choose the wrong order."], "caution": "Some of these results are doubtful; see the notes after them.", "values": {"sites": {"Sr": {"Vzz_1e21_V_per_m2": -1.37, "asymmetry": 0.28, "isotope": "87Sr", "quadrupole_coupling_size_MHz": 10.1, "highest_NQR_line_MHz": 1.67}, "Co": {"Vzz_1e21_V_per_m2": 1.82, "asymmetry": 0.41, "isotope": "59Co", "quadrupole_coupling_size_MHz": 18.5, "highest_NQR_line_MHz": 3.89}, "Sb1": {"Vzz_1e21_V_per_m2": 7.08, "asymmetry": 0.22, "Vzz_axis": "at 85° to its shortest bond (to Co)", "isotope": "121Sb", "quadrupole_coupling_size_MHz": 93.0, "highest_NQR_line_MHz": 27.6}, "Sb2": {"Vzz_1e21_V_per_m2": -40.6, "asymmetry": 0.17, "Vzz_axis": "along c", "isotope": "121Sb", "quadrupole_coupling_size_MHz": 533, "highest_NQR_line_MHz": 159}}}, "structure": {"cell": {"a": 4.426, "b": 4.375, "c": 10.648, "beta": 91.75}, "sites": [["Sr", "2e", 0.2434, 0.25, 0.2514], ["Co", "2e", 0.7241, 0.25, 0.4993], ["Sb", "2e", 0.2417, 0.25, 0.6217], ["Sb", "2e", 0.7191, 0.25, 0.0025]], "relaxed_in": "r²SCAN+rVV10", "starting_structure": "a calculated one from the Alexandria database"}, "ground_state": {"method": "r²SCAN+rVV10", "program": "dft", "energy_above_hull_meV_per_atom": 102, "magnetic_order": "antiferromagnetic"}, "notes_on_the_results": {"notes": ["By Löwdin's projections, Sb1's p orbital along the axis of Vzz holds 1.23 electrons, and the two across it 1.29 each on average; Sb2's p orbital along the axis of Vzz holds 1.44 electrons, and the two across it 0.98 each on average. These counts move charge from anions to cations, so they compare only between sites with like neighbours, and to about 0.03 electron. In our tests such counts followed large changes of a gradient, but not always those of about 10%.", "At Sr and Co, a coarser mesh of k-points may change the gradient by up to a quarter, or by 0.04 × 10²¹ V/m² where it is small.", "The remaining notes are on the crystal's structure and ground state.", "The crystal's relaxation began in space group P4/nmm with 8 atoms in the primitive cell, and didn't keep that symmetry.", "Against the structure on which the magnetic orders were first compared, the lowest one's relaxation strains the crystal by up to 2.4% and shifts atoms by up to 0.14 Å."]}, "run_times": {"this_property": ["r²SCAN+rVV10 single point with electric field gradients, 2 runs (16 atoms, spin-polarised): 2.1 min (240 k-points) and 5.1 min (480 k-points) on 16 vCPUs.", "r²SCAN+rVV10 single point (16 atoms, 256 k-points, spin-polarised): 6.2 min on 16 vCPUs (Intel Xeon).", "Together these used 3.6 vCPU-hours."]}}